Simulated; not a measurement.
{"material": "amorphous Si₀.₇Zn₀.₃O₁.₇ on monolayer WS₂", "family": "amorphous insulators on monolayer channels", "design": {"channel": "WS2", "host": "Si", "guest": "Zn", "share": 0.3, "nitrogen": 0}, "what": "one periodic stack of amorphous Si₀.₇Zn₀.₃O₁.₇ and monolayer WS₂, with two interfaces", "formula": "W12Zn15H8O89S24Si35", "method": "A stack is periodic, with one perfect trigonal prismatic sheet of 12 formula units between the two faces of a film of the insulator. The film was melted and quenched alone by the learned potential PET-MAD, with every mass set to 25 u, and four hydrogens on each face, which extra anions balance (two H₂O in an oxide). Restraints kept it within 21 Å, the anions apart, and each hydrogen on an anion near its face. That potential, with D3's dispersion, laid the sheet on the film and set the stack's height. Then r²SCAN+rVV10 relaxed its atoms for up to about eight steps at Γ, and r²SCAN at one other k-point lined up the sheet and the film's middle by the potentials at their atoms. The insulator's edges are medians over 6 cells of the glass alone, which PET-MAD quenched and r²SCAN relaxed. They are from PBE0 with 1/ε∞ of exact exchange, in one snapshot of PET-MAD's zero-point and 300 K vibrations. The sheet is cut from the 2H crystal, as r²SCAN+rVV10 relaxes that. Its edges are the free sheet's in HSE06, each moved as spin–orbit coupling moves r²SCAN's. The code is our DFT code, but for the crystal, the spin–orbit shifts and the glass's ε∞, which are VASP's.", "check_against_measurements": {"summary": "This method failed its check, against 20 barriers for holes by photoemission on MoS₂ and WS₂ of one or more layers. A change of insulator was 1.31 eV off (root mean square), where 0.5 was allowed and predicting no change gives 1.28. The values were 1.0 eV off, and the worst, one each of TiO₂ and ZnO, 2.5 eV. Three changes of channel on silica were 0.95 eV off, against 0.57. Six conduction edges by internal photoemission were from 0.4 eV too low to 1.4 eV too high. These figures are from before hydrogen was tethered to the anions in the melt. The channel's gap, which the barrier for electrons subtracts, is unchecked, as are the density, the permittivity and the bonds.", "properties": {}}, "caveats": ["The barriers rest on the dipoles of the film's faces, which the potential and the assumed amount of hydrogen set, and the standard errors leave that out. The potential feels no long-range field, and nothing keeps a film unpolarised. So a stack's barriers are for the film's middle, between faces whose own can differ by 2 eV. An insulator that is grown on a sheet may meet it quite differently, and its screening of the sheet's gap isn't included.", "A stack has a gap if r²SCAN gives it over 0.3 eV at its one k-point. The others are averaged in, and the mean is unsound if they are the majority.", "By our own rule, a cell is partly crystallised if its cations' strongest Bragg peak is over half a perfect crystal's. Glassy ones have 0.15 to 0.4 of it, and some lie between.", "The hybrid's gaps of these glasses can miss those of real films by about 2 eV either way. Silica's is 9.9 eV against a measured 8.9 (Afanas'ev and Stesmans, 2000).", "The quick quench leaves defects in some films, such as molecules of water, or silicon with under four anions."], "against_photoemission": "This very pair wasn't compared. In the check's SiO₂ on monolayer WS₂, the barrier for holes is 0.97 eV above one group's measured value. In the check's SiO₂ on multilayer WS₂, the insulator's conduction edge over the channel's valence edge is 0.59 eV above one group's measured value, and the barrier for holes is 0.85 eV above one group's measured value. This design may miss by another amount.", "this_stack": {"electron_barrier_ev": 0.966, "hole_barrier_ev": 4.545, "r2scan_gap_at_one_k_point_ev": 1.997}, "mean_of_all_stacks": {"electron_barrier_ev": 1.746, "hole_barrier_ev": 3.765, "percent_with_a_gap": 100.0}, "partly_crystallised": false, "strongest_bragg_peak_of_the_cations": 0.195, "closest_pair_across_without_hydrogen": {"atoms": "S–Zn", "angstrom": 2.47}, "hydrogens_on_no_anion": 0, "oxygens_with_two_or_more_hydrogens": 0, "silicons_with_under_four_anions": 1, "quench_ps": 14.7, "structure_from_learned_potential": {"lattice_angstrom": [[10.97, 0.0, 0.0], [-5.485, 9.5, 0.0], [0.0, 0.0, 28.461]], "sites_fractional": [["W", 0.1486, 0.6401, 0.0465], ["S", 0.8146, 0.3056, 0.992], ["S", 0.8158, 0.3072, 0.1019], ["W", 0.3163, 0.9738, 0.0476], ["S", 0.9822, 0.6408, 0.9918], ["S", 0.9824, 0.6401, 0.1015], ["W", 0.1496, 0.1405, 0.0469], ["S", 0.8165, 0.8079, 0.9926], ["S", 0.8163, 0.8069, 0.1024], ["W", 0.3146, 0.4724, 0.0467], ["S", 0.9813, 0.1389, 0.9924], ["S", 0.9837, 0.1419, 0.1021], ["W", 0.4814, 0.8062, 0.0479], ["S", 0.1482, 0.4723, 0.9919], ["S", 0.1476, 0.4738, 0.1008], ["W", 0.4823, 0.307, 0.0467], ["S", 0.1506, 0.9737, 0.9928], ["S", 0.1488, 0.9743, 0.1021], ["W", 0.65, 0.6402, 0.0471], ["S", 0.3152, 0.3067, 0.9915], ["S", 0.3156, 0.3072, 0.1014], ["W", 0.8161, 0.9731, 0.0479], ["S", 0.4826, 0.6413, 0.9925], ["S", 0.4816, 0.6386, 0.1014], ["W", 0.6489, 0.14, 0.0473], ["S", 0.3168, 0.8076, 0.9924], ["S", 0.314, 0.8054, 0.1023], ["W", 0.815, 0.4731, 0.0468], ["S", 0.4828, 0.1394, 0.9922], ["S", 0.483, 0.1414, 0.1021], ["W", 0.9827, 0.8072, 0.0471], ["S", 0.649, 0.474, 0.9918], ["S", 0.6488, 0.4732, 0.1019], ["W", 0.9815, 0.3065, 0.0468], ["S", 0.648, 0.9703, 0.994], ["S", 0.6491, 0.9738, 0.1028], ["Si", 0.2597, 0.5363, 0.6099], ["O", 0.2531, 0.6819, 0.7271], ["O", 0.7931, 0.0172, 0.2268], ["O", 0.0189, 0.9552, 0.902], ["O", 0.4966, 0.113, 0.8724], ["O", 0.0891, 0.2025, 0.3695], ["O", 0.6576, 0.6879, 0.287], ["Si", 0.8229, 0.8364, 0.3828], ["O", 0.0778, 0.6157, 0.8006], ["O", 0.6417, 0.0271, 0.8204], ["Si", 0.3432, 0.0796, 0.4735], ["O", 0.2387, 0.0841, 0.7434], ["Si", 0.1852, 0.6513, 0.297], ["O", 0.1985, 0.0347, 0.4449], ["O", 0.9687, 0.2967, 0.2272], ["Zn", 0.6765, 0.4286, 0.8253], ["O", 0.5189, 0.3682, 0.8642], ["O", 0.9281, 0.2774, 0.4188], ["O", 0.742, 0.4096, 0.3541], ["O", 0.6832, 0.8528, 0.3844], ["O", 0.6868, 0.0556, 0.5214], ["O", 0.9314, 0.6762, 0.6668], ["Si", 0.9601, 0.6672, 0.7936], ["O", 0.6916, 0.4608, 0.4424], ["Si", 0.3498, 0.632, 0.8676], ["O", 0.3922, 0.2956, 0.5713], ["O", 0.6284, 0.3204, 0.5343], ["Si", 0.2922, 0.7757, 0.681], ["O", 0.8518, 0.9772, 0.5594], ["O", 0.0502, 0.1629, 0.4622], ["O", 0.478, 0.2157, 0.7921], ["Si", 0.047, 0.0096, 0.4614], ["O", 0.9074, 0.5428, 0.5872], ["O", 0.8095, 0.5379, 0.7827], ["Si", 0.9725, 0.9347, 0.5648], ["Si", 0.8588, 0.2251, 0.6578], ["O", 0.2796, 0.672, 0.6385], ["O", 0.2618, 0.4483, 0.1887], ["O", 0.9201, 0.9404, 0.341], ["O", 0.9608, 0.6664, 0.487], ["Zn", 0.6592, 0.8934, 0.8956], ["O", 0.8995, 0.2375, 0.7932], ["O", 0.0658, 0.5151, 0.3203], ["O", 0.7693, 0.937, 0.7164], ["O", 0.8961, 0.3718, 0.5205], ["O", 0.1868, 0.7847, 0.4221], ["Si", 0.356, 0.849, 0.4236], ["O", 0.7519, 0.8002, 0.875], ["Zn", 0.7966, 0.483, 0.4989], ["O", 0.4492, 0.8743, 0.3764], ["Si", 0.9316, 0.0276, 0.7006], ["Si", 0.6544, 0.1337, 0.8642], ["Si", 0.0412, 0.8145, 0.6958], ["O", 0.1966, 0.85, 0.6754], ["O", 0.5286, 0.4306, 0.3297], ["O", 0.5616, 0.8868, 0.3024], ["Si", 0.4282, 0.2049, 0.848], ["O", 0.2163, 0.4245, 0.4232], ["Zn", 0.813, 0.0369, 0.8026], ["O", 0.0053, 0.9399, 0.6848], ["Si", 0.96, 0.4348, 0.5713], ["Zn", 0.1418, 0.0723, 0.798], ["Si", 0.6012, 0.3346, 0.3172], ["Zn", 0.1289, 0.2166, 0.6224], ["O", 0.4789, 0.1462, 0.7046], ["O", 0.46, 0.6369, 0.349], ["O", 0.5989, 0.7743, 0.5236], ["Zn", 0.67, 0.8438, 0.2547], ["O", 0.1306, 0.4982, 0.5736], ["Zn", 0.4402, 0.889, 0.8196], ["Si", 0.9876, 0.105, 0.3275], ["O", 0.9087, 0.7812, 0.587], ["O", 0.9337, 0.3224, 0.7025], ["O", 0.4594, 0.7978, 0.8779], ["Si", 0.5201, 0.0741, 0.6642], ["Zn", 0.5602, 0.1177, 0.5486], ["O", 0.3317, 0.6474, 0.8097], ["O", 0.9581, 0.7519, 0.8405], ["Zn", 0.3019, 0.0876, 0.5848], ["Si", 0.2637, 0.5598, 0.4578], ["O", 0.2389, 0.6178, 0.2491], ["Si", 0.9112, 0.1467, 0.2548], ["O", 0.1098, 0.0533, 0.5955], ["O", 0.4179, 0.5829, 0.5859], ["O", 0.9266, 0.1176, 0.6525], ["O", 0.2325, 0.4003, 0.64], ["O", 0.249, 0.8095, 0.309], ["Si", 0.1969, 0.5936, 0.775], ["O", 0.756, 0.3, 0.8481], ["Si", 0.0523, 0.6498, 0.4476], ["O", 0.3972, 0.5239, 0.8839], ["Si", 0.3424, 0.5613, 0.2298], ["Zn", 0.4426, 0.9789, 0.3144], ["O", 0.6113, 0.9028, 0.602], ["Zn", 0.5029, 0.4551, 0.6105], ["O", 0.0463, 0.1272, 0.2736], ["Si", 0.0015, 0.2917, 0.7497], ["O", 0.1968, 0.5796, 0.8919], ["O", 0.2606, 0.126, 0.8529], ["Zn", 0.9209, 0.3904, 0.3629], ["O", 0.1466, 0.4323, 0.7615], ["O", 0.6903, 0.1292, 0.6655], ["Zn", 0.84, 0.2084, 0.4825], ["Si", 0.9123, 0.8655, 0.8594], ["O", 0.0227, 0.781, 0.7507], ["O", 0.9436, 0.9749, 0.8142], ["Si", 0.385, 0.0905, 0.7538], ["O", 0.0295, 0.1603, 0.7351], ["Zn", 0.6475, 0.9037, 0.6651], ["O", 0.4843, 0.7004, 0.2086], ["O", 0.3639, 0.9422, 0.7717], ["O", 0.9457, 0.5627, 0.4031], ["O", 0.4713, 0.092, 0.6127], ["O", 0.4127, 0.2513, 0.4779], ["O", 0.3775, 0.7232, 0.4455], ["Si", 0.4834, 0.6111, 0.5314], ["Si", 0.5174, 0.5634, 0.3093], ["Si", 0.4961, 0.3427, 0.5238], ["O", 0.0346, 0.9485, 0.5133], ["O", 0.7162, 0.0863, 0.9066], ["O", 0.4582, 0.905, 0.6788], ["Si", 0.8518, 0.6348, 0.6165], ["O", 0.6769, 0.3779, 0.2655], ["O", 0.3866, 0.4947, 0.2717], ["O", 0.8748, 0.1605, 0.3128], ["O", 0.3408, 0.5349, 0.5016], ["O", 0.4222, 0.0079, 0.4449], ["Si", 0.6854, 0.9257, 0.5522], ["Si", 0.5439, 0.8088, 0.3524], ["O", 0.1189, 0.5567, 0.4684], ["O", 0.7874, 0.6748, 0.3783], ["Si", 0.075, 0.2711, 0.4181], ["O", 0.3498, 0.0295, 0.527], ["O", 0.5043, 0.1697, 0.3234], ["O", 0.9137, 0.9024, 0.4306], ["O", 0.687, 0.559, 0.6256], ["O", 0.5564, 0.5145, 0.5239], ["Si", 0.7801, 0.5305, 0.3968], ["O", 0.8932, 0.3046, 0.6089], ["H", 0.9929, 0.3747, 0.2483], ["H", 0.1637, 0.3807, 0.195], ["H", 0.6309, 0.3095, 0.2412], ["H", 0.4972, 0.7005, 0.1748], ["H", 0.4482, 0.4766, 0.8726], ["H", 0.1412, 0.6169, 0.8789], ["H", 0.8276, 0.3015, 0.8256], ["H", 0.1161, 0.0196, 0.892]]}, "structure_after_r2scan": {"lattice_angstrom": [[10.97, 0.0, 0.0], [-5.485, 9.5, 0.0], [0.0, 0.0, 28.461]], "sites_fractional": [["W", 0.1448, 0.5619, 0.0442], ["S", 0.8111, 0.2302, 0.9888], ["S", 0.8115, 0.2287, 0.0994], ["W", 0.313, 0.896, 0.045], ["S", 0.9785, 0.5623, 0.9892], ["S", 0.9787, 0.562, 0.0995], ["W", 0.1451, 0.0624, 0.0439], ["S", 0.8132, 0.7283, 0.9889], ["S", 0.8123, 0.7292, 0.0995], ["W", 0.3113, 0.3952, 0.0437], ["S", 0.9783, 0.0631, 0.9889], ["S", 0.9784, 0.0625, 0.0991], ["W", 0.4773, 0.7268, 0.0444], ["S", 0.1445, 0.3957, 0.9884], ["S", 0.1424, 0.3928, 0.098], ["W", 0.4783, 0.2288, 0.044], ["S", 0.1474, 0.8952, 0.9897], ["S", 0.1454, 0.8966, 0.0996], ["W", 0.6459, 0.5627, 0.0441], ["S", 0.3117, 0.2286, 0.9885], ["S", 0.3113, 0.2291, 0.0989], ["W", 0.8133, 0.895, 0.0439], ["S", 0.4792, 0.562, 0.9889], ["S", 0.4785, 0.5606, 0.0991], ["W", 0.6452, 0.0635, 0.044], ["S", 0.3118, 0.7293, 0.9897], ["S", 0.3115, 0.7278, 0.0998], ["W", 0.8118, 0.3956, 0.0444], ["S", 0.478, 0.0616, 0.9891], ["S", 0.4798, 0.0637, 0.0997], ["W", 0.979, 0.729, 0.0445], ["S", 0.6455, 0.3957, 0.9889], ["S", 0.6448, 0.3955, 0.0993], ["W", 0.9768, 0.2283, 0.0436], ["S", 0.644, 0.8937, 0.9896], ["S", 0.6459, 0.8954, 0.0988], ["Si", 0.2694, 0.559, 0.6087], ["O", 0.2455, 0.6938, 0.7251], ["O", 0.8007, 0.0584, 0.2328], ["O", 0.0215, 0.9408, 0.9049], ["O", 0.4961, 0.1216, 0.8731], ["O", 0.0991, 0.2231, 0.3733], ["O", 0.6726, 0.7229, 0.2898], ["Si", 0.8279, 0.8561, 0.3834], ["O", 0.0577, 0.6127, 0.7945], ["O", 0.6398, 0.0547, 0.8121], ["Si", 0.3468, 0.0994, 0.4744], ["O", 0.2308, 0.0994, 0.7464], ["Si", 0.1976, 0.677, 0.2978], ["O", 0.1994, 0.0506, 0.447], ["O", 0.9792, 0.3398, 0.2344], ["Zn", 0.6668, 0.4402, 0.8263], ["O", 0.5117, 0.3758, 0.8665], ["O", 0.9341, 0.2977, 0.4205], ["O", 0.7515, 0.4304, 0.3534], ["O", 0.6831, 0.8632, 0.3857], ["O", 0.6858, 0.0789, 0.5175], ["O", 0.9152, 0.691, 0.6666], ["Si", 0.9455, 0.6714, 0.7911], ["O", 0.7028, 0.4779, 0.4419], ["Si", 0.3368, 0.6423, 0.8648], ["O", 0.3925, 0.3162, 0.5699], ["O", 0.6314, 0.3399, 0.5347], ["Si", 0.2849, 0.7913, 0.6803], ["O", 0.8487, 0.0037, 0.561], ["O", 0.0597, 0.1857, 0.4652], ["O", 0.4719, 0.2254, 0.7941], ["Si", 0.0493, 0.0293, 0.4632], ["O", 0.9131, 0.5726, 0.586], ["O", 0.791, 0.5468, 0.7809], ["Si", 0.9667, 0.9563, 0.5663], ["Si", 0.8512, 0.2451, 0.6636], ["O", 0.28, 0.6885, 0.6382], ["O", 0.2812, 0.4946, 0.1853], ["O", 0.92, 0.9663, 0.3417], ["O", 0.9626, 0.6857, 0.4857], ["Zn", 0.6456, 0.8829, 0.903], ["O", 0.9266, 0.2634, 0.8078], ["O", 0.0735, 0.5362, 0.3175], ["O", 0.7526, 0.9342, 0.7062], ["O", 0.8972, 0.3869, 0.5257], ["O", 0.1922, 0.8027, 0.4226], ["Si", 0.3613, 0.8692, 0.4246], ["O", 0.7485, 0.8002, 0.8798], ["Zn", 0.8006, 0.5028, 0.5008], ["O", 0.4561, 0.8946, 0.378], ["Si", 0.9177, 0.0363, 0.7003], ["Si", 0.6513, 0.1445, 0.8602], ["Si", 0.0301, 0.8279, 0.6952], ["O", 0.184, 0.8593, 0.674], ["O", 0.5415, 0.4592, 0.3296], ["O", 0.5715, 0.9153, 0.3041], ["Si", 0.4236, 0.2123, 0.8506], ["O", 0.2208, 0.4473, 0.4249], ["Zn", 0.8214, 0.0653, 0.8251], ["O", 0.0033, 0.9595, 0.6844], ["Si", 0.9618, 0.4576, 0.5755], ["Zn", 0.1326, 0.0778, 0.8018], ["Si", 0.6107, 0.3602, 0.3168], ["Zn", 0.1227, 0.2375, 0.6256], ["O", 0.4696, 0.1607, 0.7059], ["O", 0.4603, 0.6575, 0.3459], ["O", 0.6084, 0.7975, 0.521], ["Zn", 0.6818, 0.8772, 0.256], ["O", 0.1316, 0.5099, 0.5758], ["Zn", 0.4445, 0.9014, 0.8157], ["Si", 0.9951, 0.1329, 0.331], ["O", 0.8963, 0.8018, 0.5882], ["O", 0.9032, 0.3175, 0.7139], ["O", 0.4588, 0.805, 0.874], ["Si", 0.5124, 0.0926, 0.6647], ["Zn", 0.5597, 0.1366, 0.5508], ["O", 0.3187, 0.6596, 0.8071], ["O", 0.9497, 0.7524, 0.8394], ["Zn", 0.2975, 0.1096, 0.584], ["Si", 0.2681, 0.5813, 0.4599], ["O", 0.2672, 0.6536, 0.2521], ["Si", 0.9217, 0.1878, 0.2595], ["O", 0.106, 0.0765, 0.5957], ["O", 0.4294, 0.6172, 0.5849], ["O", 0.9294, 0.1471, 0.6551], ["O", 0.2632, 0.4236, 0.636], ["O", 0.2582, 0.8336, 0.3119], ["Si", 0.1852, 0.5997, 0.7718], ["O", 0.7508, 0.3175, 0.8522], ["Si", 0.0573, 0.6678, 0.4479], ["O", 0.3664, 0.5198, 0.8789], ["Si", 0.3652, 0.5982, 0.2278], ["Zn", 0.4492, 0.0034, 0.3161], ["O", 0.597, 0.9318, 0.5955], ["Zn", 0.4805, 0.4679, 0.6153], ["O", 0.0521, 0.1607, 0.2772], ["Si", 0.9919, 0.2957, 0.7572], ["O", 0.186, 0.5974, 0.8892], ["O", 0.2561, 0.1277, 0.8554], ["Zn", 0.9243, 0.3986, 0.3584], ["O", 0.1423, 0.4403, 0.7569], ["O", 0.6821, 0.1452, 0.6635], ["Zn", 0.8409, 0.2349, 0.4826], ["Si", 0.9075, 0.8636, 0.8631], ["O", 0.0101, 0.7917, 0.7499], ["O", 0.9389, 0.9839, 0.8218], ["Si", 0.3769, 0.1032, 0.7555], ["O", 0.003, 0.1561, 0.7401], ["Zn", 0.634, 0.9163, 0.6576], ["O", 0.5085, 0.7391, 0.208], ["O", 0.3552, 0.9528, 0.7712], ["O", 0.9566, 0.5781, 0.4027], ["O", 0.4654, 0.1161, 0.6136], ["O", 0.4179, 0.2709, 0.478], ["O", 0.3825, 0.744, 0.4473], ["Si", 0.4931, 0.6347, 0.5306], ["Si", 0.5301, 0.5908, 0.3079], ["Si", 0.5002, 0.3644, 0.5242], ["O", 0.0275, 0.9643, 0.5148], ["O", 0.7266, 0.0859, 0.895], ["O", 0.4495, 0.922, 0.6769], ["Si", 0.841, 0.6513, 0.6154], ["O", 0.6885, 0.406, 0.2657], ["O", 0.4114, 0.5231, 0.2664], ["O", 0.8901, 0.2027, 0.3193], ["O", 0.3455, 0.5556, 0.5032], ["O", 0.4255, 0.028, 0.4454], ["Si", 0.6841, 0.9507, 0.5487], ["Si", 0.5484, 0.8291, 0.3525], ["O", 0.1239, 0.5782, 0.4717], ["O", 0.8034, 0.698, 0.3792], ["Si", 0.0812, 0.2924, 0.4213], ["O", 0.3508, 0.0481, 0.5278], ["O", 0.5125, 0.195, 0.323], ["O", 0.9175, 0.9276, 0.431], ["O", 0.6746, 0.5647, 0.6203], ["O", 0.5619, 0.5358, 0.5216], ["Si", 0.7929, 0.5503, 0.3967], ["O", 0.9, 0.3454, 0.619], ["H", 0.0163, 0.4172, 0.2567], ["H", 0.1812, 0.4319, 0.1891], ["H", 0.6447, 0.3457, 0.2393], ["H", 0.5221, 0.7512, 0.1744], ["H", 0.4318, 0.486, 0.8719], ["H", 0.144, 0.6546, 0.8832], ["H", 0.8398, 0.3352, 0.8374], ["H", 0.1171, 0.009, 0.8944]]}, "definitions": "The barrier for holes is the channel's valence edge less the insulator's, and that for electrons is the insulator's conduction edge less the channel's. By our own rule, the glass's valence edge passes over one filled level for every 20 anions, which in oxides usually puts it 0.2 to 0.7 eV under the highest, and with nitrogen can put it further. Its conduction edge passes over up to as many empty levels that are spread over fewer than ten atoms.", "run_times": ["r²SCAN and HSE06 on the channel in our DFT code, 2 runs (3 to 12 atoms): 22 to 28 s each on 16 vCPUs (AMD EPYC, Intel Xeon).", "melt, quench and vibrations of the glass with PET-MAD, 6 runs (119 atoms): 2,493 to 3,565 s each on 4 vCPUs (AMD EPYC).", "r²SCAN relaxation of the glass in our DFT code, 6 runs (119 atoms): 314 to 859 s each on 16 vCPUs (AMD EPYC).", "levels of the glass in our DFT code, once with HSE06 and twice with dielectric-dependent PBE0, 6 runs (119 atoms): 268 to 503 s each on 16 vCPUs (AMD EPYC, Intel Xeon).", "melt and quench of the film with PET-MAD, 16 runs (147 atoms): 1,758 to 3,210 s each on 4 vCPUs (AMD EPYC).", "relaxation of the sheet on the film with PET-MAD and D3, 16 runs (183 atoms): 460 to 771 s each on 4 vCPUs (AMD EPYC).", "r²SCAN+rVV10 relaxation of the stack in our DFT code, 16 runs (183 atoms): 66 to 204 s each on 16 vCPUs (AMD EPYC, Intel Xeon)."]}